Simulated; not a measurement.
{"formula": "Mo5SiB2", "space_group": "I4/mcm", "property": "orbital make-up of the electronic states", "method": {"name": "r²SCAN, with Löwdin's projections of the states", "program": "our DFT code", "known_error": "In our tests on 61 crystals, our DFT code and VASP agreed within 0.05 eV on a centre and 1 point on a share nine times in ten, but another choice of orbitals often changes a share by 10 to 60% of itself, and typically moves a centre by 0.1 eV, or by 0.3 for an early metal's d and 0.7 for a metal's p."}, "notes": ["Our DFT code projects the states on free atoms' orbitals, made orthogonal by Löwdin's method, and our own script averages over energy, so counts and shares are approximate.", "A shell's centre is the mean energy of the middle 80% of its filled states, over all its element's atoms, and its marks are the means around their 10% and 90% points. Its count includes its share of the bonds, so a formally empty shell has one too.", "Energies are from the Fermi level, and states are counted down to −17 eV. A shell may have gaps between its marks, so its centre is a mean and needn't be a level. Weight in a distant band can pull a mark far out, and the centre too.", "Densities of states are of both spins, and are converged to about 5%, except beside narrow peaks and in dips. Those at the Fermi level are averaged over about 0.1 eV, so beside a steep edge they take in its tail.", "The rest of the states lies in shells that aren't named, such as most elements' outer s, or in no orbital, as between the atoms. Most metals' empty p shells aren't projected on, so their neighbours' counts and shares take in part of that weight."], "values": {"filled_shells": {"Mo 4d": {"electrons_per_atom": 5.2, "centre_eV": -3.37, "lower_mark_eV": -6.7, "upper_mark_eV": -0.8}, "Si 3p": {"electrons_per_atom": 2.8, "centre_eV": -4.42, "lower_mark_eV": -6.4, "upper_mark_eV": -2.5}, "B 2p": {"electrons_per_atom": 2.5, "centre_eV": -4.5, "lower_mark_eV": -7.4, "upper_mark_eV": -2.1}}, "states_at_the_fermi_level_per_eV_per_atom": 0.57, "mean_states_per_eV_per_atom_in_ranges_from_the_fermi_level": {"−1.5 to 0 eV": 0.37, "−0.3 to 0 eV": 0.56, "0 to 0.3 eV": 0.63, "0 to 1.5 eV": 0.76}, "shares_at_the_fermi_level_percent": {"Mo 4d": 90, "B 2p": 4, "Si 3p": 2, "the rest": 4}, "states_at_the_fermi_level_per_eV_per_atom_of_its_element": {"Mo 4d": 0.81, "Si 3p": 0.094, "B 2p": 0.095}}, "structure": {"cell": {"a": 6.021, "c": 11.098}, "sites": [["Mo", "4c", 0, 0, 0], ["Mo", "16l", 0.1653, 0.6653, 0.1389], ["Si", "4a", 0, 0, 0.25], ["B", "8h", 0.3804, 0.8804, 0]], "relaxed_in": "r²SCAN", "starting_structure": "a measured one from the Crystallography Open Database"}, "ground_state": {"method": "r²SCAN", "program": "our DFT code", "energy_above_hull_meV_per_atom": 3, "magnetic_order": "none"}, "notes_on_the_results": {"notes": ["Within 1.5 eV of the Fermi level the density of states, per eV and atom and averaged over about 0.1 eV, is highest (1.04) at +1.30 eV. Within 1.5 eV of the Fermi level it is lowest (0.18) at −1.35 eV."]}, "run_times": {"this_property": ["Our DFT code, r²SCAN single point with density of states (16 atoms, 7×7×7 k-mesh, 13×13×13 k-mesh for the density of states): 17 s on 16 vCPUs (AMD EPYC)."]}}